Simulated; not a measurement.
{"formula": "TlNi2S2", "space_group": "I4/mmm", "property": "band gap", "method": {"name": "HSE06, without phonons or spin–orbit coupling", "program": "dft", "known_error": "In our tests HSE06 left no gap in two magnets that are measured to have one of about 1 eV or more."}, "notes": ["The calculation keeps the crystal's symmetry, so it could miss a gap that needs orbitals or charges to order, or atoms to pair.", "The remaining notes are on the crystal's structure and ground state.", "r²SCAN can give a metal moments that are too large, or that the real one lacks, and can choose the wrong order."], "caution": "Some of these results are doubtful; see the notes after them.", "values": {"band_gap_eV": 0.0}, "measured": ["Measured: band gap 0 eV (a metal, no gap).", "Measured: band gap 0 eV (ThCr2Si2-type tetragonal, metallic, no gap)."], "structure": {"cell": {"a": 3.671, "c": 13.64}, "sites": [["Tl", "2a", 0, 0, 0], ["Ni", "4d", 0, 0.5, 0.25], ["S", "4e", 0, 0, 0.3484]], "relaxed_in": "r²SCAN", "starting_structure": "a measured one from the Crystallography Open Database"}, "ground_state": {"method": "r²SCAN", "program": "dft", "energy_above_hull_meV_per_atom": 55, "band_gap_eV": 0.0, "band_gap_with_spin_orbit_eV": 0.0, "magnetic_order": "antiferromagnetic", "kind_of_order_is_decided_in_this_method": false}, "notes_on_the_results": {"notes": ["HSE06's state is the lower of two that were found with the d or f orbitals filled differently, by 33 meV per atom.", "The remaining notes are on the crystal's structure and ground state.", "Its cell's c ends 7% longer than in the measured structure from which it began, which is beyond the usual error.", "The magnetic order is undecided, since the lowest states are too close to rank with confidence."]}, "run_times": {"this_property": ["HSE06 single point with band energies, 2 runs (10 atoms, 98 k-points, bands at 8 k-points, spin-polarised): 5.7 to 10 min each on 16 vCPUs (AMD EPYC).", "PBEsol+U single point (10 atoms, 16 k-points, spin-polarised): 7 s on 4 vCPUs (AMD EPYC).", "PBEsol+U search for the lowest filling of the orbitals (10 atoms, 16 k-points, spin-polarised, light settings): 47 s on 4 vCPUs (AMD EPYC).", "PBEsol+U single point (10 atoms, 16 k-points, spin-polarised): 7 s on 4 vCPUs (AMD EPYC).", "Together these used 4.4 vCPU-hours."]}}